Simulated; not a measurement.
{"formula": "Na2CrSe3", "space_group": "C2/m", "property": "electric field gradients and quadrupole couplings", "method": {"name": "r²SCAN", "program": "dft", "known_error": "In our tests on 74 crystals, none a known magnet or with a U, 83 quadrupole couplings lay typically 10% from the measured ones, but small ones can be far off, and in four salts with nearly degenerate d orbitals Fe's Mössbauer splittings were mostly 1.6 to 3 times too large."}, "notes": ["The gradients are for atoms at rest. Vzz is the tensor's principal value of largest size. A coupling is the size of eQVzz/h, for the isotope's tabulated quadrupole moment Q (Stone, IAEA, INDC(NDS)-0833, 2021). A site's number counts its element's sites in the structure's order.", "The gradients are those of the magnetic state, whose order, uneven filling of the orbitals or slight distortion can give a site a gradient or an asymmetry that the structure's symmetry forbids. Where it makes a site's atoms differ, the largest is given. An NQR line leaves out the hyperfine field of that order, which would split it.", "The remaining notes are on the crystal's structure and ground state.", "Without a U, r²SCAN can turn an insulating sulfide or selenide with moments into a metal, as r²SCAN did GaV₄S₈ in our tests, though most such metals had no gap in HSE06 either.", "r²SCAN can give a metal moments that are too large, or that the real one lacks, and can choose the wrong order."], "caution": "Some of these results are doubtful; see the notes after them.", "values": {"sites": {"Na1": {"Vzz_1e21_V_per_m2": -1.28, "asymmetry": 0.02, "Vzz_axis": "towards a neighbouring Se", "isotope": "23Na", "quadrupole_coupling_size_MHz": 3.23, "highest_NQR_line_MHz": 1.61}, "Na2": {"Vzz_1e21_V_per_m2": 0.13, "asymmetry": 0.83, "Vzz_axis": "at 79° to its shortest bond (to Se)", "isotope": "23Na", "quadrupole_coupling_size_MHz": 0.324, "highest_NQR_line_MHz": 0.179}, "Na3": {"Vzz_1e21_V_per_m2": 0.68, "asymmetry": 0.85, "Vzz_axis": "at 88° to its shortest bond (to Se)", "isotope": "23Na", "quadrupole_coupling_size_MHz": 1.72, "highest_NQR_line_MHz": 0.957}, "Cr": {"Vzz_1e21_V_per_m2": -1.45, "asymmetry": 0.09, "isotope": "53Cr", "quadrupole_coupling_size_MHz": 5.25, "highest_NQR_line_MHz": 2.63}, "Se1": {"Vzz_1e21_V_per_m2": -10.8, "asymmetry": 0.6}, "Se2": {"Vzz_1e21_V_per_m2": -9.47, "asymmetry": 0.72}}}, "structure": {"cell": {"a": 6.63, "b": 11.534, "c": 7.223, "beta": 108.31}, "sites": [["Na", "2a", 0, 0, 0], ["Na", "2d", 0, 0.5, 0.5], ["Na", "4g", 0, 0.3467, 0], ["Cr", "4h", 0, 0.1678, 0.5], ["Se", "4i", 0.1987, 0, 0.7092], ["Se", "8j", 0.2414, 0.1873, 0.2888]], "relaxed_in": "r²SCAN", "starting_structure": "a calculated one from the Alexandria database"}, "ground_state": {"method": "r²SCAN", "program": "dft", "energy_above_hull_meV_per_atom": 100, "magnetic_order": "ferromagnetic"}, "notes_on_the_results": {"notes": ["At Cr, Se1 and Se2, a coarser mesh of k-points may change the gradient by up to a quarter, or by 0.04 × 10²¹ V/m² where it is small.", "Where the asymmetry is near 1, Vzz's sign and axis say little."]}, "run_times": {"this_property": ["r²SCAN single point with electric field gradients, 2 runs (12 atoms, spin-polarised): 67 s (384 k-points) and 84 s (800 k-points) on 16 vCPUs (Intel Xeon)."]}}